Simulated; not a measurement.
{"formula": "Cs4KZn3F12", "space_group": "Im-3m", "property": "magnetic ground state among collinear orders", "method": {"name": "r²SCAN", "program": "dft", "known_error": "On oxides and halides that come out as metals without a U in our tests, it told rightly whether a magnet has a net moment or is an antiferromagnet in 25 of 44, and gave moments to 32 of 38 that have no magnetic order. Its competing phases and elements may have used any of our builds. Put on one zero, their energies agreed within 0.13 meV per atom in nine of ten, but about one magnetic run in fifty ended in another state."}, "notes": ["The moments are spins alone, and a site's is that within a sphere whose radius is about 0.4 of its atom's shortest bond.", "A label such as F1 counts that element's sites, in the structure's order.", "Without a U, r²SCAN can turn an insulating oxide or halide with moments into a metal.", "r²SCAN can give a metal moments that are too large, or that the real one lacks, and can choose the wrong order."], "caution": "Some of these results are doubtful; see the notes after them.", "values": {"magnetic_order": "ferromagnetic", "kind_of_order_is_decided_in_this_method": false, "net_moment_μB_per_formula_unit": 1.0, "magnetisation_T": 0.035, "site_moments_μB": {"Zn": 0.11, "F1": 0.05, "F2": 0.06}, "spin_polarisation_at_fermi_level_percent": -100, "whole_band_gap_of_the_insulating_spin_eV": 6.25, "list_of_orders": [{"order": "parallel spins", "energy_meV_per_magnetic_atom": 0}, {"order": "no moments", "energy_meV_per_magnetic_atom": 23}]}, "structure": {"cell": {"a": 8.727}, "sites": [["Cs", "8c", 0.25, 0.25, 0.25], ["K", "2a", 0, 0, 0], ["Zn", "6b", 0, 0.5, 0.5], ["F", "12d", 0.25, 0, 0.5], ["F", "12e", 0.2875, 0, 0]], "relaxed_in": "r²SCAN", "starting_structure": "a calculated one from the Alexandria database"}, "ground_state": {"method": "r²SCAN", "program": "dft", "energy_above_hull_meV_per_atom": 12}, "notes_on_the_results": {"notes": ["A rougher run with slight opposed spins ended close enough in energy to parallel spins that those may not be the lowest, so the kind of order isn't decided.", "By their coarse meshes of k-points, the list's energies can be several meV off.", "The polarisation is averaged over about 0.1 eV, and is negative since it favours the minority spin.", "The pairs that F bridges at over 140° are Zn–F–Zn at 4.36 Å (180°).", "This is the lowest state found from five collinear starts. The list's distances and energies, per Zn, are from rougher runs with fewer k-points, on the structure relaxed from parallel spins. With the full k-points, and relaxed only where that promised a gain, the best other state lies 23 meV per Zn higher. One rougher run, whose opposed spins are slight within the atomic spheres, ended 7.9 meV per Zn above parallel spins, and isn't counted among the other states. So parallel spins may lead by less or not at all.", "The ground state's Fermi level lies about 0.1 eV below a gap of about 5.9 eV, with 1 hole between them for every 20 atoms. A functional without exact exchange, or a high symmetry, can spread out a carrier that the real crystal traps. It is a half-metal, with its gap in the majority spin."]}}